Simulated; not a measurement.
{"formula": "Ti2SnC", "space_group": "P6_3/mmc", "property": "relaxed structure and ground state", "method": {"name": "r²SCANh", "program": "dft", "in_general": "The crystal is relaxed with density functional theory in a plane-wave PAW code, using r²SCANh, a hybrid of r²SCAN with a tenth of exact exchange, with spin. DFT starts from a learned potential's guess (PET-MAD or PET-OMat) where that lies near the starting structure, and from the starting structure too where the guess goes far. A few collinear magnetic orders are tried wherever a moment survives, and the relaxation keeps the starting symmetry unless such an order lowers it. All this is at 0 K, for perfectly ordered crystals, without zero-point energy, spin–orbit coupling, a Hubbard U or long-range dispersion forces. Here r²SCAN relaxes each crystal first and searches its magnetic orders. r²SCANh then relaxes it again on a coarser k-mesh, and its energy is corrected to the usual mesh by the change that r²SCAN shows between the two. That leaves an error of about 2 meV per atom in an insulator, and up to 20 in a metal. Where both functionals give a crystal no moments and a gap of over 0.15 eV, and r²SCAN shows that the coarser mesh displaces its structure, that is corrected in the same way."}, "notes": ["r²SCANh began from r²SCAN's result, and ran on a coarser k-mesh. Its energy is corrected to the usual mesh by the change that r²SCAN shows between the two, which in a metal leaves it uncertain by 5 to 20 meV per atom."], "values": {"volume_Å3_per_atom": 14.78, "density_g_per_cm3": 6.36, "band_gap_eV": 0.0, "magnetic_order": "none"}, "structure": {"cell": {"a": 3.148, "c": 13.781}, "sites": [["Ti", "4f", "1/3", "2/3", 0.5802], ["Sn", "2c", "1/3", "2/3", 0.25], ["C", "2a", 0, 0, 0]], "relaxed_in": "r²SCANh", "starting_structure": "a calculated one from the Materials Project", "before_relaxation": {"space_group": "P6_3/mmc", "cell": {"a": 3.17, "c": 13.695}, "sites": [["Ti", "4f", "1/3", "2/3", 0.5813], ["Sn", "2c", "1/3", "2/3", 0.25], ["C", "2a", 0, 0, 0]]}}, "notes_on_the_results": {"notes": ["Relaxed Ti₂SnC: space group P6_3/mmc, 8 atoms in the primitive cell, 14.78 Å³ per atom, 6.36 g/cm³", "Neighbours: Ti has 3 C at 2.13 Å, 9 Ti (3 at 2.86 and 6 at 3.15 Å) and 3 Sn at 2.96 Å. Sn has 6 Ti at 2.96 Å and 6 Sn at 3.15 Å [anticuboctahedron]. C has 6 Ti at 2.13 Å [CTi₆ octahedron, angles 85 to 95°].", "Formation energy: −0.827 eV per atom, from hcp Ti (space group P6_3/mmc), grey Sn (space group Fd-3m) and graphite (space group P6_3/mmc).", "Magnetism: no moments. No lower state with moments came from a search in r²SCAN, or from a start with high spins in r²SCANh.", "r²SCAN had relaxed the crystal to 14.88 Å³ per atom.", "Band gap (r²SCANh): none, so it is a metal."]}, "run_times": {"this_calculation": ["r²SCAN single point, 7 runs (8 atoms): from 4 s (363 k-points, light settings) to 10 s (1,024 k-points) on 4 vCPUs, summing to 47 s.", "r²SCAN relaxation, 2 runs (8 atoms): 25 s (1,024 k-points, 5 steps) and 38 s (432 k-points, 7 steps) on 4 vCPUs.", "r²SCANh single point, 3 runs (8 atoms, 128 k-points): from 42 s to 1.8 min (spin-polarised) on 16 vCPUs (AMD EPYC), summing to 4.0 min.", "r²SCANh relaxation (8 atoms, 128 k-points, 4 steps): 61 s on 16 vCPUs (AMD EPYC).", "Together these used 88 vCPU-minutes."]}}